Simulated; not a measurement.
{"material": "amorphous SiO₂/largely crystalline HfO₂ with an oxide layer of 75% P and 25% La", "family": "dipole layers between amorphous silica and largely crystalline hafnia", "design": {"dopant": "La", "codopant": "P", "share": 75}, "added_cations_1e14_per_cm2": {"La": 1.81, "P": 5.44}, "method": "Learned potentials made this structure. NEP89 quenched the two films, and PET-MAD relaxed them, and then, with every mass set to 25 u, melted the middle of the stack at 5000 K, held it at 3200 K for 4.5 ps, cooled it to 1400 K in 9 ps and then to 100 K, and relaxed it. r²SCAN at 500 eV (PAW, Γ point, dipole correction) then relaxed it for up to 12 steps, towards 0.12 eV/Å. Atoms tagged 0 stayed where the potentials put them, and those tagged 2 moved as one body. The undoped stacks' and crystalline oxides' values were calculated beforehand in the DFT code, with the same PAW files. A threshold shift is the vacuum step of a blank, which is the same stack with a layer of HfO₂, less this stack's. In trials with P alone, no chain of bonds joined the silica to the hafnia in 3 of 16 cells. The shift of such a cell is that of two separate faces with the oxide between them, and not of a bonded gate stack.", "check_against_measurements": "This method missed its check: for six elements, differences between mean shifts were 0.32 V off, where 0.25 was allowed and predicting no change gives 0.44. That supports a large change's direction, and not its size. The other quantities are unchecked. No measured shift was compared for P.", "limits": "There is no silicon channel, gate metal or fixed charge, and the layer was put at the interface by hand. The potentials have no explicit long-range electrostatics. PET-MAD's energies favour large dipoles more than r²SCAN's do, so it probably exaggerates differences between layers. The slab's free faces can set its gap. The melt's height is fixed by an assumed volume for each oxide, which the added thickness mostly repeats.", "note": "This is one small glass. Its step scatters from glass to glass by 0.6 to 1.2 V, depending on the layer, so only the mean of many is a prediction. A state's shares are as the DFT code divides it among the atoms, and another division would give other shares.", "zero_of_the_shifts": "The blank only adds HfO₂ to HfO₂, which should shift nothing, yet its vacuum step lies 0.26 ± 0.05 V from that of the stack with no layer, for an unknown cause. So the zero of these shifts is unsure by about that much, and those from the blank were mostly more negative than the measured ones.", "threshold_shift_of_all_cells_V": {"mean": -0.51, "standard_error": 0.103, "cells": 127, "mean_from_the_stack_with_no_layer": -0.246}, "r2SCAN": {"vacuum_step_hafnia_less_silica_eV": -1.642, "slab_gap_eV": 4.313, "highest_filled_state_shares": {"O": 0.95, "Si": 0.0, "Hf": 0.05, "La": 0.0, "P": 0.0}, "lowest_empty_state_shares": {"O": 0.39, "Si": 0.0, "Hf": 0.61, "La": 0.0, "P": 0.0}, "threshold_shift_V": 0.057, "largest_force_left_eV_per_angstrom": 0.983, "dopants": {"La": {"effective_coordination_number": 4.14, "oxygen_bond_angstrom": 2.35, "share_of_its_oxygens_on_Si": 0.3, "share_of_its_oxygens_on_Hf": 0.2}, "P": {"effective_coordination_number": 3.9, "oxygen_bond_angstrom": 1.539, "share_of_its_oxygens_on_Si": 0.0, "share_of_its_oxygens_on_Hf": 0.78}}, "Si_O_Si_bridges": 46, "oxygens_on_one_Si": 4, "O_O_bonds": 0}, "structure_from_the_learned_potentials": {"cell_angstrom": [10.5, 10.5, 30.0], "elements": "O O Si O O O O Si O O O Si O O O Si O Si Si O O O O O O O Si O Si Si O O O Si O O Si O Si O Si O O O O Si O O Si O Si O O O O Si O O Si O O Si Si O O Si Si O Si Si O O O Hf O Hf O Hf Hf Hf Hf Hf O O O O O Hf O O O O O O O Hf O Hf O Hf O Hf O O Hf O Hf O Hf O O O Hf O O O O Hf O O O O O Hf O Hf Hf O O O Hf O Hf O O O O Hf O Hf O O O O O O O O O La P O O O O O O P P O P O P O La P O O O O", "tags": "01110110011110011111010011011001010100000110011000001100011110110000110111122212122222121112121122212221112212111122212212121121121111112222212111111111111111111111111111", "positions_angstrom": [[8.967, 6.445, 8.158], [10.018, 10.249, 12.578], [2.164, 2.823, 11.547], [4.993, 6.733, 9.769], [9.405, 0.626, 8.044], [8.47, 6.234, 12.402], [9.258, 4.891, 10.284], [9.169, 3.607, 6.289], [5.308, 5.463, 5.33], [4.15, 5.378, 11.958], [7.862, 8.89, 12.536], [7.583, 7.448, 11.861], [3.66, 7.917, 11.771], [7.286, 8.563, 7.922], [1.901, 3.538, 7.571], [0.793, 0.256, 11.758], [8.443, 10.467, 10.45], [2.031, 4.36, 8.941], [9.657, 10.295, 9.386], [2.878, 9.435, 9.667], [4.008, 9.13, 7.411], [3.623, 4.706, 9.107], [6.119, 5.39, 7.763], [0.86, 5.498, 8.831], [6.159, 1.947, 10.746], [7.752, 1.101, 12.67], [3.455, 10.267, 8.406], [7.627, 3.732, 11.957], [3.319, 9.389, 11.213], [6.698, 5.622, 6.211], [3.082, 10.198, 5.249], [0.507, 0.23, 10.157], [2.336, 0.606, 7.582], [8.475, 10.308, 12.077], [7.866, 4.524, 5.864], [1.107, 1.77, 12.148], [9.377, 0.523, 6.417], [7.292, 7.122, 5.855], [1.704, 3.716, 5.968], [3.676, 7.601, 5.115], [1.979, 0.696, 5.988], [2.063, 9.821, 12.128], [6.034, 7.144, 12.192], [3.804, 6.419, 7.295], [4.608, 0.813, 8.929], [3.268, 5.021, 13.288], [3.53, 2.139, 11.033], [8.884, 2.026, 5.965], [8.414, 7.812, 8.832], [9.402, 3.874, 7.874], [4.685, 5.792, 8.486], [0.396, 0.261, 5.84], [1.567, 3.516, 10.228], [2.288, 3.837, 12.79], [2.661, 4.949, 5.406], [9.754, 5.168, 8.779], [0.123, 4.007, 5.607], [10.067, 4.222, 12.797], [6.84, 2.355, 12.177], [2.431, 6.271, 13.836], [7.749, 7.542, 10.262], [7.172, 8.71, 6.288], [8.906, 4.743, 11.863], [5.686, 2.496, 13.268], [8.358, 9.813, 5.919], [4.127, 9.036, 5.794], [3.829, 6.07, 5.712], [2.122, 2.226, 5.412], [4.727, 6.747, 11.361], [4.754, 1.228, 10.512], [5.762, 9.239, 5.622], [9.738, 8.731, 8.987], [2.802, 10.439, 18.827], [4.772, 2.624, 14.957], [7.477, 4.651, 21.226], [3.915, 9.471, 23.35], [0.413, 5.589, 24.83], [2.162, 1.634, 24.453], [5.866, 7.24, 17.18], [7.41, 4.227, 23.36], [5.582, 0.692, 20.706], [2.163, 6.886, 24.458], [9.153, 5.637, 22.878], [7.415, 8.034, 24.885], [9.151, 0.386, 22.867], [0.413, 8.032, 24.881], [3.964, 7.076, 21.149], [0.412, 4.223, 23.355], [7.352, 9.98, 21.256], [6.324, 1.44, 15.873], [9.583, 2.704, 19.63], [5.666, 8.356, 23.069], [3.762, 4.508, 21.148], [2.162, 5.636, 22.875], [1.717, 2.815, 19.363], [8.981, 6.098, 20.852], [7.41, 2.782, 24.883], [7.412, 9.472, 23.35], [9.159, 3.11, 23.066], [7.597, 3.775, 19.217], [9.162, 8.356, 23.066], [0.412, 9.472, 23.352], [7.407, 0.34, 24.824], [2.825, 5.266, 18.814], [5.639, 6.024, 20.749], [8.832, 10.335, 19.193], [9.158, 1.636, 24.452], [5.661, 3.11, 23.069], [2.431, 6.077, 20.765], [5.664, 5.638, 22.876], [5.824, 9.906, 19.151], [1.236, 1.749, 15.439], [2.413, 0.453, 20.707], [8.769, 2.216, 15.285], [3.914, 0.337, 24.823], [2.164, 3.107, 23.064], [0.413, 2.78, 24.876], [8.869, 0.906, 20.746], [5.66, 0.387, 22.865], [3.913, 8.031, 24.88], [5.654, 4.38, 19.458], [2.163, 8.357, 23.066], [7.376, 7.249, 20.879], [5.664, 6.886, 24.463], [4.742, 8.873, 16.57], [4.419, 0.031, 17.78], [5.66, 1.632, 24.453], [3.786, 6.361, 16.721], [3.805, 1.88, 20.895], [0.404, 0.339, 24.823], [7.544, 8.783, 19.374], [7.208, 2.013, 20.483], [3.906, 3.343, 19.369], [0.518, 1.621, 21.131], [0.593, 9.481, 21.015], [3.953, 9.855, 21.271], [7.409, 5.59, 24.84], [9.161, 6.887, 24.462], [3.909, 2.779, 24.882], [3.913, 4.223, 23.357], [2.16, 0.384, 22.87], [7.764, 2.608, 17.56], [3.912, 5.589, 24.832], [5.006, 1.746, 18.75], [6.742, 3.748, 15.529], [2.244, 9.938, 15.157], [5.646, 7.15, 19.092], [0.464, 6.939, 21.344], [1.688, 7.751, 19.459], [0.171, 3.81, 14.869], [2.476, 0.943, 15.201], [3.857, 3.827, 17.221], [6.996, 5.301, 17.436], [7.473, 8.275, 17.492], [6.494, 6.305, 15.312], [3.317, 1.478, 14.009], [4.132, 4.424, 14.503], [0.485, 2.919, 20.249], [7.527, 2.367, 16.083], [3.59, 1.252, 16.312], [0.478, 8.112, 20.279], [8.966, 5.178, 19.174], [7.353, 5.211, 15.939], [9.586, 7.9, 19.665], [3.388, 7.994, 14.804], [2.99, 5.128, 17.221], [0.504, 4.236, 21.081], [4.626, 10.333, 11.38], [1.677, 4.979, 16.506], [8.805, 5.155, 15.603]]}, "structure_after_r2SCAN": {"cell_angstrom": [10.5, 10.5, 30.0], "elements": "O O Si O O O O Si O O O Si O O O Si O Si Si O O O O O O O Si O Si Si O O O Si O O Si O Si O Si O O O O Si O O Si O Si O O O O Si O O Si O O Si Si O O Si Si O Si Si O O O Hf O Hf O Hf Hf Hf Hf Hf O O O O O Hf O O O O O O O Hf O Hf O Hf O Hf O O Hf O Hf O Hf O O O Hf O O O O Hf O O O O O Hf O Hf Hf O O O Hf O Hf O O O O Hf O Hf O O O O O O O O O La P O O O O O O P P O P O P O La P O O O O", "tags": "01110110011110011111010011011001010100000110011000001100011110110000110111122212122222121112121122212221112212111122212212121121121111112222212111111111111111111111111111", "positions_angstrom": [[8.967, 6.445, 8.158], [10.084, 10.327, 12.607], [2.254, 2.894, 11.586], [5.07, 6.687, 9.77], [9.405, 0.626, 8.044], [8.482, 6.21, 12.416], [9.246, 4.887, 10.275], [9.169, 3.607, 6.289], [5.308, 5.463, 5.33], [4.305, 5.349, 12.009], [7.972, 8.874, 12.576], [7.62, 7.457, 11.879], [3.606, 7.828, 11.602], [7.286, 8.563, 7.922], [1.901, 3.538, 7.571], [0.853, 0.302, 11.756], [8.486, 10.433, 10.476], [2.032, 4.362, 8.944], [9.682, 10.301, 9.387], [2.851, 9.457, 9.656], [4.008, 9.13, 7.411], [3.617, 4.715, 9.106], [6.119, 5.39, 7.763], [0.86, 5.498, 8.831], [6.172, 1.899, 10.793], [7.848, 1.12, 12.671], [3.455, 10.267, 8.406], [7.59, 3.741, 11.951], [3.32, 9.342, 11.199], [6.698, 5.622, 6.211], [3.082, 10.198, 5.249], [0.512, 0.305, 10.166], [2.336, 0.606, 7.582], [8.542, 10.302, 12.098], [7.866, 4.524, 5.864], [1.218, 1.81, 12.22], [9.377, 0.523, 6.417], [7.292, 7.122, 5.855], [1.704, 3.716, 5.968], [3.676, 7.601, 5.115], [1.979, 0.696, 5.988], [2.091, 9.844, 12.103], [6.06, 7.226, 12.18], [3.804, 6.419, 7.295], [4.608, 0.813, 8.929], [3.454, 5.059, 13.368], [3.593, 2.155, 11.089], [8.884, 2.026, 5.965], [8.414, 7.812, 8.832], [9.402, 3.874, 7.874], [4.685, 5.792, 8.486], [0.396, 0.261, 5.84], [1.612, 3.533, 10.262], [2.373, 3.932, 12.841], [2.661, 4.949, 5.406], [9.754, 5.168, 8.779], [0.123, 4.007, 5.607], [10.051, 4.1, 12.725], [6.875, 2.327, 12.198], [2.776, 6.382, 13.975], [7.809, 7.558, 10.284], [7.172, 8.71, 6.288], [8.888, 4.725, 11.847], [5.803, 2.411, 13.381], [8.358, 9.813, 5.919], [4.127, 9.036, 5.794], [3.829, 6.07, 5.712], [2.122, 2.226, 5.412], [4.775, 6.744, 11.362], [4.769, 1.19, 10.523], [5.762, 9.239, 5.622], [9.751, 8.739, 8.964], [3.535, 10.355, 18.849], [4.926, 2.594, 15.074], [8.152, 4.57, 21.219], [4.586, 9.39, 23.353], [1.084, 5.509, 24.833], [2.833, 1.554, 24.456], [6.43, 7.179, 17.132], [8.081, 4.146, 23.363], [6.237, 0.579, 20.692], [2.834, 6.806, 24.461], [9.824, 5.556, 22.881], [8.086, 7.954, 24.888], [9.822, 0.306, 22.87], [1.084, 7.952, 24.883], [4.629, 7.0, 21.142], [1.083, 4.143, 23.358], [8.019, 9.88, 21.247], [6.501, 1.25, 16.073], [10.245, 2.592, 19.602], [6.336, 8.276, 23.072], [4.412, 4.426, 21.199], [2.832, 5.555, 22.877], [2.379, 2.623, 19.43], [9.651, 5.99, 20.833], [8.081, 2.701, 24.885], [8.083, 9.392, 23.353], [9.83, 3.03, 23.069], [8.225, 3.664, 19.205], [9.833, 8.276, 23.069], [1.082, 9.391, 23.354], [8.078, 0.259, 24.827], [3.434, 5.075, 18.924], [6.314, 5.956, 20.726], [9.496, 10.243, 19.178], [9.829, 1.555, 24.455], [6.332, 3.029, 23.071], [3.099, 5.989, 20.809], [6.335, 5.558, 22.879], [6.489, 9.82, 19.121], [1.454, 1.523, 15.813], [3.069, 0.368, 20.689], [8.914, 1.849, 15.278], [4.585, 0.256, 24.826], [2.835, 3.026, 23.066], [1.084, 2.699, 24.878], [9.516, 0.801, 20.741], [6.331, 0.306, 22.867], [4.584, 7.951, 24.883], [6.284, 4.263, 19.515], [2.834, 8.276, 23.069], [8.056, 7.164, 20.848], [6.335, 6.805, 24.466], [5.161, 8.71, 16.68], [5.115, -0.017, 17.705], [6.331, 1.552, 24.456], [4.498, 6.131, 16.929], [4.476, 1.786, 20.961], [1.075, 0.259, 24.826], [8.2, 8.696, 19.32], [7.868, 1.919, 20.503], [4.555, 3.208, 19.457], [1.13, 1.518, 21.184], [1.295, 9.369, 20.962], [4.611, 9.77, 21.275], [8.08, 5.509, 24.843], [9.832, 6.806, 24.465], [4.58, 2.698, 24.885], [4.584, 4.143, 23.36], [2.83, 0.304, 22.873], [8.18, 2.372, 17.599], [4.583, 5.508, 24.835], [5.659, 1.658, 18.809], [7.046, 3.542, 15.654], [2.569, 9.811, 15.202], [6.296, 7.027, 19.059], [1.139, 6.863, 21.32], [2.328, 7.624, 19.371], [0.322, 3.274, 14.59], [2.705, 0.811, 15.388], [4.258, 3.606, 17.229], [7.604, 5.107, 17.506], [8.062, 8.204, 17.439], [7.034, 6.093, 15.376], [3.346, 1.571, 14.187], [4.281, 4.362, 14.561], [1.12, 2.79, 20.27], [7.766, 2.125, 16.166], [3.914, 1.078, 16.386], [1.146, 8.006, 20.226], [9.615, 5.064, 19.164], [7.823, 4.956, 15.995], [10.258, 7.799, 19.619], [2.99, 7.57, 15.764], [3.555, 4.988, 17.344], [1.151, 4.121, 21.079], [4.635, 10.284, 11.356], [2.232, 5.189, 16.66], [9.246, 4.752, 15.578]]}, "run_times": ["melt and quench of 2 cells with the learned potential PET-MAD, 64 runs (170 atoms): 2,454 to 5,757 s each on 4 vCPUs (AMD EPYC, Intel Xeon).", "r²SCAN relaxation, 128 runs (170 atoms): 108 to 1,222 s each on 16 vCPUs (AMD EPYC, Intel Xeon).", "HSE06 single point, 4 runs (170 atoms): 408 to 921 s each on 16 vCPUs (AMD EPYC, Intel Xeon)."]}